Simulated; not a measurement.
{"formula": "C4H6HgN8", "space_group": "I4_1/a", "property": "effective masses", "method": {"name": "r²SCAN+rVV10 without spin–orbit coupling or phonons, as the bare bands' conductivity masses, averaged over each edge's carriers at 300 K", "program": "The DFT code and BoltzTraP2 26.3.1", "known_error": "We have no test on bands as narrow as its holes', whose masses depend strongly on the functional, and whose real carriers often hop as small polarons, while in our tests the electrons' masses of 12 semiconductors were 8% off HSE06's."}, "notes": ["A carrier's mass is the harmonic mean over directions.", "The distance to the next band is the least at one k-point, among the states within 0.1 eV of the edge.", "Spin–orbit coupling on its heavy atoms can change the masses markedly.", "Values are capped at 50 mₑ. A heavier mass is only rough, and the interpolation's noise can make it far too light.", "Coordinates of k are in the reciprocal axes of the conventional cell.", "The remaining notes are on the crystal's structure and ground state.", "The gap in r²SCAN+rVV10 is typically 20 to 30% too narrow, by our tests."], "caution": "The crystal's structure or ground state is in some doubt; see the notes after the results.", "structure": {"origin_choice": 2, "cell": {"a": 11.576, "c": 12.127}, "sites": [["Hg", "4a", 0, 0.25, 0.125], ["Hg", "4b", 0, 0.25, 0.625], ["C", "16f", 0.015, 0.0126, 0.2748], ["C", "16f", 0.1019, 0.0557, 0.3536], ["N", "16f", 0.0291, 0.4282, 0.1907], ["N", "16f", 0.0318, 0.0927, 0.7268], ["N", "16f", 0.1028, -0.0016, 0.8633], ["N", "16f", 0.1046, 0.0971, 0.8139], ["H", "16f", 0.1095, 0.1491, 0.3457], ["H", "16f", 0.0772, 0.0343, 0.4379], ["H", "16f", 0.1865, 0.0177, 0.3372]], "relaxed_in": "r²SCAN+rVV10", "starting_structure": "a measured one from the Crystallography Open Database"}, "values": {"electron_mass_mₑ": 0.82, "electron_masses_by_direction_mₑ": {"in the ab plane": 0.72, "along c": 1.1}, "electron_density_of_states_mass_mₑ": 0.82, "effective_density_of_conduction_states_at_300_K_per_cm3": 1.8e+19, "conduction_bottom_at": "Γ", "distance_to_the_next_conduction_band_eV": 0.12, "hole_mass_mₑ": 4.3, "hole_masses_by_direction_mₑ": {"in the ab plane": 2.9, "along c": "over 50"}, "hole_density_of_states_mass_mₑ": 9.7, "effective_density_of_valence_states_at_300_K_per_cm3": 7.6e+20, "valence_top_at": "zone-boundary point k = (0.5, 0.5, 0.5)", "distance_to_the_next_valence_band_eV": 0.0}, "ground_state": {"method": "r²SCAN+rVV10", "program": "dft", "energy_above_hull_meV_per_atom": 317, "magnetic_order": "none"}, "notes_on_the_results": {"notes": ["Holes, whose edge lies at the zone-boundary point k = (0.5, 0.5, 0.5): 2.92 mₑ in the ab plane and 110 along c, with a harmonic mean of 4.32. Their density-of-states mass, with all bands and valleys, is 9.73 mₑ. Two bands meet at the edge, to within 5 meV.", "The remaining notes are on the crystal's structure and ground state.", "Its cell's c ends 8% shorter than in the measured structure from which it began, which is beyond the usual error."]}, "run_times": {"this_property": ["r²SCAN+rVV10 single point with band energies, 6 runs (76 atoms, 16 k-points): from 8 s (bands at 1 k-point) to 3.2 min (bands at 320 k-points) on 16 vCPUs (AMD EPYC), summing to 7.0 min.", "BoltzTraP2, band interpolation and Boltzmann transport (76 atoms, 8 bands, 229 irreducible k-points): 4 s on 4 vCPUs (AMD EPYC).", "Together these used 1.9 vCPU-hours."]}}